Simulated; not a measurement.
{"formula": "Mg7Al22O40", "space_group": "Cm", "property": "relaxed structure and formation energy", "method": {"name": "r²SCAN", "program": "dft", "known_error": "On oxides and halides in our tests, it missed measured formation enthalpies by 0.07 eV per atom and volumes by 1% on average. Its competing phases and elements may have used any of our builds. Put on one zero, their energies agreed within 0.13 meV per atom in nine of ten, but about one magnetic run in fifty ended in another state."}, "notes": ["A learned potential took the relaxation's first steps, and DFT finished it. No distortion of lower symmetry was looked for, except any that an order of spins or orbitals brings, so the crystal may be unstable against one.", "The hull is built from a list of measured and predicted phases of these elements, in the same method. Most of those were relaxed by a learned potential and then loosely by DFT, which in a few left the potential's cell as it was.", "A label such as Mg1 counts that element's sites, in the structure's order.", "The formation energy is relative to hcp Mg, fcc Al and O₂ molecules.", "Our list of phases has no other structure of this formula, so none was compared.", "The relaxed crystal is itself among the listed phases, one from the Materials Project.", "The gap in r²SCAN is typically 20 to 30% too narrow, by our tests."], "structure": {"cell": {"a": 9.82, "b": 5.678, "c": 23.395, "beta": 98.23}, "sites": [["Mg", "2a", 0, 0, 0], ["Mg", "2a", 0.0557, 0, 0.1555], ["Mg", "2a", 0.1253, 0, 0.8774], ["Mg", "2a", 0.2491, 0, 0.7523], ["Mg", "2a", 0.4055, 0, 0.2057], ["Mg", "2a", 0.6557, 0, 0.9549], ["Mg", "2a", 0.7177, 0, 0.6749], ["Al", "2a", 0.1438, 0, 0.3868], ["Al", "2a", 0.1829, 0, 0.5999], ["Al", "2a", 0.3281, 0, 0.9783], ["Al", "2a", 0.4617, 0, 0.3589], ["Al", "2a", 0.5039, 0, 0.5732], ["Al", "2a", 0.5293, 0, 0.08], ["Al", "2a", 0.5886, 0, 0.7994], ["Al", "2a", 0.7308, 0, 0.1802], ["Al", "2a", 0.8008, 0, 0.4087], ["Al", "2a", 0.853, 0, 0.5509], ["Al", "2a", 0.918, 0, 0.774], ["Al", "2a", 0.9313, 0, 0.2822], ["Al", "4b", 0.0751, 0.2511, 0.4801], ["Al", "4b", 0.1819, 0.2521, 0.2818], ["Al", "4b", 0.2797, 0.249, 0.0797], ["Al", "4b", 0.3724, 0.2452, 0.8781], ["Al", "4b", 0.4668, 0.2542, 0.6763], ["O", "2a", 0.0531, 0, 0.7219], ["O", "2a", 0.0862, 0, 0.242], ["O", "2a", 0.1587, 0, 0.5241], ["O", "2a", 0.196, 0, 0.0334], ["O", "2a", 0.2739, 0, 0.3307], ["O", "2a", 0.2851, 0, 0.835], ["O", "2a", 0.3772, 0, 0.1233], ["O", "2a", 0.3719, 0, 0.6268], ["O", "2a", 0.4621, 0, 0.9262], ["O", "2a", 0.4906, 0, 0.4329], ["O", "2a", 0.5584, 0, 0.7213], ["O", "2a", 0.6011, 0, 0.2359], ["O", "2a", 0.6645, 0, 0.5272], ["O", "2a", 0.6827, 0, 0.0396], ["O", "2a", 0.7746, 0, 0.8254], ["O", "2a", 0.7809, 0, 0.3285], ["O", "2a", 0.862, 0, 0.1298], ["O", "2a", 0.8755, 0, 0.6279], ["O", "2a", 0.9608, 0, 0.9163], ["O", "2a", 0.9872, 0, 0.4287], ["O", "4b", 0.0106, 0.2405, 0.8244], ["O", "4b", 0.0349, 0.2359, 0.3286], ["O", "4b", 0.1037, 0.2604, 0.626], ["O", "4b", 0.1392, 0.2774, 0.1298], ["O", "4b", 0.2119, 0.2508, 0.4273], ["O", "4b", 0.2424, 0.2292, 0.9293], ["O", "4b", 0.3236, 0.2777, 0.2362], ["O", "4b", 0.3335, 0.2712, 0.7236], ["O", "4b", 0.4231, 0.2243, 0.034], ["O", "4b", 0.4352, 0.248, 0.5275]], "relaxed_in": "r²SCAN", "before_relaxation": {"source": "a calculated one from the Materials Project", "space_group": "Cm", "cell": {"a": 9.924, "b": 5.738, "c": 23.647, "beta": 98.27}, "sites": [["Mg", "2a", 0, 0, 0], ["Mg", "2a", 0.0549, 0, 0.1555], ["Mg", "2a", 0.1292, 0, 0.8773], ["Mg", "2a", 0.2557, 0, 0.7523], ["Mg", "2a", 0.4045, 0, 0.2058], ["Mg", "2a", 0.6584, 0, 0.9548], ["Mg", "2a", 0.7239, 0, 0.6748], ["Al", "2a", 0.1447, 0, 0.3867], ["Al", "2a", 0.1877, 0, 0.5996], ["Al", "2a", 0.3298, 0, 0.9783], ["Al", "2a", 0.4623, 0, 0.3592], ["Al", "2a", 0.5087, 0, 0.5733], ["Al", "2a", 0.529, 0, 0.08], ["Al", "2a", 0.5931, 0, 0.7993], ["Al", "2a", 0.73, 0, 0.1801], ["Al", "2a", 0.8018, 0, 0.4085], ["Al", "2a", 0.8585, 0, 0.551], ["Al", "2a", 0.9236, 0, 0.7739], ["Al", "2a", 0.9306, 0, 0.2821], ["Al", "4b", 0.0784, 0.2513, 0.4801], ["Al", "4b", 0.1814, 0.2523, 0.2817], ["Al", "4b", 0.2792, 0.2489, 0.0796], ["Al", "4b", 0.3761, 0.245, 0.8781], ["Al", "4b", 0.473, 0.2545, 0.6763], ["O", "2a", 0.0595, 0, 0.7219], ["O", "2a", 0.0856, 0, 0.2421], ["O", "2a", 0.1624, 0, 0.5238], ["O", "2a", 0.1961, 0, 0.0331], ["O", "2a", 0.2742, 0, 0.3306], ["O", "2a", 0.2895, 0, 0.8351], ["O", "2a", 0.3765, 0, 0.1233], ["O", "2a", 0.3771, 0, 0.6266], ["O", "2a", 0.4651, 0, 0.9265], ["O", "2a", 0.4932, 0, 0.4331], ["O", "2a", 0.5643, 0, 0.7212], ["O", "2a", 0.6004, 0, 0.2358], ["O", "2a", 0.6696, 0, 0.5269], ["O", "2a", 0.6825, 0, 0.0396], ["O", "2a", 0.779, 0, 0.8251], ["O", "2a", 0.7808, 0, 0.3285], ["O", "2a", 0.8612, 0, 0.1298], ["O", "2a", 0.8815, 0, 0.6278], ["O", "2a", 0.9643, 0, 0.9161], ["O", "2a", 0.9885, 0, 0.4287], ["O", "4b", 0.0151, 0.2411, 0.8243], ["O", "4b", 0.0345, 0.2361, 0.3285], ["O", "4b", 0.1095, 0.2604, 0.626], ["O", "4b", 0.1385, 0.2774, 0.1297], ["O", "4b", 0.2136, 0.2502, 0.427], ["O", "4b", 0.2458, 0.2296, 0.9292], ["O", "4b", 0.3227, 0.278, 0.2361], ["O", "4b", 0.34, 0.2713, 0.7235], ["O", "4b", 0.4231, 0.2244, 0.0341], ["O", "4b", 0.4399, 0.2474, 0.5277]]}}, "values": {"formation_energy_eV_per_atom": -3.229, "energy_above_hull_meV_per_atom": 41, "cohesive_energy_eV_per_atom": 6.19, "band_gap_eV": 4.56, "gap_is_direct": true, "least_direct_gap_eV": 4.56, "density_g_per_cm3": 3.61, "volume_Å3_per_atom": 9.36, "magnetic_order": "none", "dimensions_of_bonding": 3, "is_polar": true, "nearest_neighbours_Å": {"Al–O": 1.71, "Mg–O": 1.9}, "neighbours": {"Mg1, Mg2 and Mg5": "4 O at 1.91 to 2.00 Å [MgO₄ tetrahedron, angles 105 to 116°]", "Mg3 and Mg7": "6 O at 1.96 to 2.07 Å [MgO₆ octahedron, angles 80 to 99°]", "Mg4 and Mg6": "4 O at 1.90 to 1.96 Å [MgO₄ tetrahedron, angles 107 to 113°]", "Al1, Al5, Al11, Al13 and Al16": "6 O at 1.79 to 2.09 Å [AlO₆ octahedron, uneven bonds, angles 80 to 106°]", "Al2, Al4, Al7 and Al9": "4 O at 1.71 to 1.87 Å [AlO₄ tetrahedron, angles 102 to 117°]", "Al3, Al6, Al8, Al12, Al14, Al15 and Al17": "6 O at 1.83 to 2.00 Å [AlO₆ octahedron, angles 81 to 98°]", "Al10": "4 O (2 at 1.77, 1 at 1.78 and 1 at 1.85 Å) [AlO₄ tetrahedron, angles 106 to 113°]", "O1, O2, O11, O12, O14, O18, O21, O23 and O27": "3 Al at 1.78 to 2.00 Å and 1 Mg at 1.95 to 2.07 Å", "O3, O10, O25 and O30": "3 Al at 1.71 to 1.95 Å", "O4, O7, O9, O17, O24 and O29": "3 Al at 1.87 to 1.96 Å and 1 Mg at 1.91 to 1.97 Å", "O5, O8, O13, O16, O20 and O22": "4 Al at 1.82 to 2.09 Å", "O6, O19, O26 and O28": "2 Al at 1.83 to 1.87 Å and 2 Mg at 1.90 to 2.02 Å", "O15": "4 Al (1 at 1.84, 1 at 1.98 and 2 at 2.05 Å)"}, "shortest_distances_of_other_pairs_Å": {"Al–Al": 2.77, "Mg–Al": 2.8, "Mg–Mg": 3.28}, "lowest_mixture_of_other_formulas": [{"formula": "MgAl2O4", "space_group": "Fd-3m", "share_of_atoms": 0.71, "formation_energy_eV_per_atom": -3.254, "structure_is_from": "the Materials Project"}, {"formula": "Al2O3", "space_group": "R-3c", "share_of_atoms": 0.29, "formation_energy_eV_per_atom": -3.308, "structure_is_from": "the Materials Project"}], "energy_above_that_mixture_meV_per_atom": 41}, "notes_on_the_results": {"notes": ["Through its 4 to 6 O, each Mg shares edges with 0 to 6 Al, and corners with 0 to 4 Mg (Mg–O–Mg 114 to 119°) and 2 to 12 Al. Through its 4 to 6 O, each Al shares edges with 0 to 2 Mg and 0 to 6 Al, and corners with 0 to 6 Mg and 0 to 11 Al (Al–O–Al 117 to 135°).", "No moments survive from a start with parallel spins.", "The band gap is direct, at Γ. The valence bands are as high at a point near k = (0, 0.17, 0.5), to within 0.01 eV. Here k is in the reciprocal axes of the conventional cell."]}, "run_times": {"relaxation_and_ground_state": ["The learned potential PET-MAD, first guess at the structure, which DFT may not use (69 atoms): 24 s on 4 vCPUs (Intel Xeon).", "r²SCAN single point, 2 runs (69 atoms): 52 s (16 k-points, spin-polarised) and 92 s (64 k-points) on 4 vCPUs (AMD EPYC 9R45).", "r²SCAN relaxation (69 atoms, 16 k-points, 5 steps): 16 s on 16 vCPUs (AMD EPYC).", "r²SCAN single point with band energies, 2 runs (69 atoms, 16 k-points): 4 s (bands at 33 k-points) and 4 s (bands at 48 k-points) on one H100 GPU.", "r²SCAN single point with band energies (69 atoms, 16 k-points, bands at 22 k-points): 1.8 min on 4 vCPUs (Intel Xeon 6975P-C).", "Together these used 23 vCPU-minutes and 8 s of an H100."]}}